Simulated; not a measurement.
{"reaction": "[Zn(acac)2]2 → 2 Zn(acac)2", "what": "Splitting the dimer of bis(acetylacetonato)zinc, in the gas", "ligands": {"acac": "acetylacetonato"}, "about": "Each species is calculated as one uncharged molecule in vacuum, in its lowest form found, whatever its form in a real solid, liquid or vapour. Molecules are chosen to fill series, and some have never been made.", "series": ["Splitting the dimer of M(acac)2, in the gas", "Splitting the dimer of ZnZ2, in the gas"], "method": {"program": "The DFT code, in Gaussian basis sets, with all electrons and scalar relativity (X2C).", "structures": "Shapes, conformers and spins were searched with the learned potential OrbMol-v2. The lowest few of each spin were then relaxed in PBE0-D3(BJ), which also gave the harmonic vibrations. That used x2c-TZVPPall on C and H, and the energies' basis on other atoms.", "energies": "Single points on those structures, each with a search for lower electronic states, in x2c-TZVPPall (quadruple zeta from K on) with added diffuse functions, and with no counterpoise correction. Open shells are unrestricted, and so is a singlet where that lowers it. Each species has the spin that is lowest in ωB97M-V, which is the main method. ωB97M(2) is a double hybrid.", "thermal_terms": "An ideal gas at 1 bar, of rigid rotors with PBE0-D3(BJ)'s unscaled harmonic vibrations. The entropy of modes under about 100 cm⁻¹ is damped by Grimme's formula. Only one conformer counts, so entropies and free energies of floppy molecules are rough. All the methods share these terms, and the spin–orbit shift.", "charges_and_bond_orders": "Intrinsic charges and spin populations come from the DFT code's own form of intrinsic atomic orbitals, and bond orders are Wiberg–Mayer indices in similar orbitals.", "spin_orbit_coupling": "Only degenerate radicals' first-order lowering is counted, from their PBE0 orbitals, or for a free atom from the DFT code's built-in PBE atom."}, "check_against_measurements": "This reaction counts as unchecked, as the check had too few cases like it. On 20 measured enthalpies of splitting dimers (halides of Li, Na, K, Al, Ga, In, Sn and Fe, and Al2Me6), ωB97M-V is off by a mean of 5 kJ/mol (3.1%), and passes the marks that were set beforehand.", "check_of_the_search": "Of 139 random reactions that were searched again, with 2.5 times the effort and other random starts, 0 of 263 species and 2 of 32 saddles came out over 4 kJ/mol lower. The largest fall in a barrier was 41 kJ/mol (13%). The reaction enthalpies moved by a mean of 0.1 kJ/mol (0.04%). That leaves out 1 whose repeat hadn't ended.", "products_less_reactants": {"enthalpy_at_298_K_kJ_per_mol": {"ωB97M-V": 60.1, "PBE0-D3(BJ)": 50.5, "r²SCAN-D4": 55.5, "ωB97M(2)": 57.8}, "agreement": "The 4 values agree on its sign. They span 10 kJ/mol, or 16% of ωB97M-V's.", "its_parts_kJ_per_mol": {"ωB97M-V electronic energy": 65.0, "spin–orbit shift": 0.0, "PBE0-D3(BJ) zero-point energy": -3.6, "heating to 298 K": -1.3}, "PBE0-D3(BJ)_entropy_at_298_K_J_per_mol_K": 202, "ωB97M-V_Gibbs_energy_at_1_bar_kJ_per_mol": {"298 K": 0, "500 K": -43, "700 K": -86}, "D3(BJ)_dispersion's_part_of_PBE0's_value_kJ_per_mol": 55.2}, "ceilings_on_the_rate": {"method": "A rough ceiling, as no path was searched: the equilibrium constant, times the rate at which the two products would rejoin if every collision of hard spheres 5 Å across did so, and at most kT/h. A barrier to rejoining, a change of spin or the need to line up makes the real rate lower, perhaps by powers of ten. It's the forward rate alone, in the high-pressure limit, so a small molecule at a reactor's pressure can be far slower, and a surface far faster. The rates aren't checked against measurements, and an error of 10 kJ/mol changes one 8-fold at 300 °C. The methods share their entropies, whose error can be tenfold too, and isn't in the spread.", "200 °C": "In every method it's at the cap that kT/h sets, 10^13.0 per s, so the energies don't limit it.", "300 °C": "In every method it's at the cap that kT/h sets, 10^13.1 per s, so the energies don't limit it.", "400 °C": "In every method it's at the cap that kT/h sets, 10^13.1 per s, so the energies don't limit it."}, "species": [{"species": "[Zn(acac)2]2", "name": "bis(acetylacetonato)zinc dimer", "formula": "C20H28O8Zn2", "spin": "singlet", "starts_relaxed": {"by the learned potential": 56, "by DFT, until clearly higher": 3}, "in_PBE0-D3(BJ)": {"bonds_to_the_centre": [{"ligand": "acac", "count": 4, "binds": "by 2 of its 2 possible donor atoms", "distances_Å": {"Zn–O": [1.941, 1.943]}, "sum_of_those_bonds'_orders": 0.42, "ligand's_intrinsic_charge_e": -0.76}], "angles_degrees": {"O–Zn–O": [96, 112, 118, 123]}, "distance_between_the_centres_Å": 3.609, "bond_order_between_the_centres": 0.0, "centre's_charge_e": {"intrinsic": 1.53, "Bader": 1.39}, "dipole_moment_D": 0.02, "highest_filled_level_eV": -6.44, "orbital_gap_eV": 5.29, "zero_point_energy_kJ_per_mol": 1188.7, "entropy_at_298_K_J_per_mol_K": 910, "strongest_harmonic_infrared_bands_[cm⁻¹,km/mol]": [[1449, 902], [1474, 313], [1495, 388], [1578, 1600], [1646, 2260]], "atoms_Å": "Zn 0.000 0.000 0.000; C -3.088 -2.434 -1.481; C -1.904 -1.984 -0.678; O -1.550 -0.782 -0.871; C -1.286 -2.898 0.180; C -0.165 -2.650 0.981; C 0.436 -3.781 1.756; O 0.426 -1.538 1.106; H -3.923 -1.756 -1.297; H -2.845 -2.359 -2.544; H -3.389 -3.454 -1.252; H -1.696 -3.897 0.209; H 1.359 -4.081 1.251; H 0.709 -3.435 2.754; H -0.226 -4.643 1.823; C 2.863 2.248 -2.080; C 1.749 1.913 -1.136; O 1.259 0.754 -1.271; C 1.357 2.864 -0.186; C 0.412 2.678 0.826; C 0.133 3.808 1.772; O -0.246 1.616 1.049; H 2.612 1.893 -3.079; H 3.088 3.313 -2.102; H 3.754 1.703 -1.753; H 1.850 3.825 -0.224; H 0.680 4.713 1.518; H 0.400 3.496 2.784; H -0.939 4.015 1.774; Zn 3.261 -1.514 -0.321; C 0.539 -2.375 -3.391; C 1.822 -2.020 -2.706; O 1.819 -2.163 -1.448; C 2.893 -1.548 -3.475; C 4.116 -1.082 -2.987; C 5.144 -0.590 -3.962; O 4.457 -1.011 -1.767; H 0.652 -2.477 -4.469; H 0.139 -3.295 -2.963; H -0.182 -1.579 -3.184; H 2.749 -1.518 -4.546; H 5.341 0.466 -3.765; H 6.080 -1.126 -3.795; H 4.833 -0.712 -4.997; C 4.336 -3.815 3.026; C 3.901 -2.644 2.196; O 3.865 -2.856 0.947; C 3.560 -1.452 2.840; C 3.117 -0.276 2.221; C 2.685 0.875 3.076; O 3.021 -0.086 0.973; H 5.306 -4.164 2.670; H 4.398 -3.579 4.086; H 3.628 -4.635 2.880; H 3.618 -1.443 3.919; H 3.008 0.773 4.111; H 1.593 0.922 3.048; H 3.062 1.806 2.651"}}, {"species": "Zn(acac)2", "name": "bis(acetylacetonato)zinc", "formula": "C10H14O4Zn", "spin": "singlet", "starts_relaxed": {"by the learned potential": 32, "by DFT, until clearly higher": 1}, "in_PBE0-D3(BJ)": {"bonds_to_the_centre": [{"ligand": "acac", "count": 2, "binds": "by 2 of its 2 possible donor atoms", "distances_Å": {"Zn–O": [1.937, 1.938]}, "sum_of_those_bonds'_orders": 0.42, "ligand's_intrinsic_charge_e": -0.77}], "angles_degrees": {"O–Zn–O": [97, 116]}, "centre's_charge_e": {"intrinsic": 1.53, "Bader": 1.39}, "dipole_moment_D": 0.0, "highest_filled_level_eV": -6.66, "orbital_gap_eV": 5.4, "zero_point_energy_kJ_per_mol": 592.5, "entropy_at_298_K_J_per_mol_K": 556, "strongest_harmonic_infrared_bands_[cm⁻¹,km/mol]": [[1449, 467], [1474, 150], [1509, 410], [1575, 941], [1645, 1249]], "atoms_Å": "Zn 0.000 0.000 0.000; C -3.290 -1.869 1.816; C -2.188 -0.886 1.556; O -1.479 -1.131 0.536; C -2.027 0.196 2.430; C -1.056 1.200 2.333; C -1.033 2.287 3.365; O -0.166 1.290 1.436; H -2.858 -2.865 1.930; H -3.947 -1.903 0.944; H -3.874 -1.622 2.700; H -2.718 0.263 3.258; H -1.147 3.251 2.867; H -1.812 2.171 4.115; H -0.056 2.292 3.852; C 3.704 -1.571 -1.196; C 2.396 -0.840 -1.245; O 1.721 -0.873 -0.173; C 2.026 -0.195 -2.431; C 0.846 0.528 -2.646; C 0.616 1.155 -3.988; O -0.078 0.715 -1.800; H 4.316 -1.150 -0.395; H 3.518 -2.616 -0.940; H 4.250 -1.519 -2.135; H 2.716 -0.262 -3.259; H 0.484 2.231 -3.859; H 1.431 0.969 -4.685; H -0.316 0.767 -4.406"}}], "notes_on_the_results": {"remarks": ["The lowest dimer found is a loose pair, with no bonded bridge."]}, "run_times": ["search over shapes, conformers and spins, with the learned potential OrbMol-v2, 2 runs (29 to 58 atoms): 262 to 1,275 s each on 4 vCPUs (AMD EPYC).", "PBE0-D3(BJ) relaxations and vibrations, in the DFT code (58 atoms): 1,015 s on 32 vCPUs (AMD EPYC).", "single points in four functionals, with PBE0's charges and bond orders, in the DFT code (58 atoms): 698 s on 32 vCPUs (AMD EPYC).", "PBE0-D3(BJ) relaxations and vibrations, in the DFT code (29 atoms): 352 s on 16 vCPUs (AMD EPYC).", "single points in four functionals, with PBE0's charges and bond orders, in the DFT code (29 atoms): 192 s on 16 vCPUs (AMD EPYC)."]}